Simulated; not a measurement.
{"formula": "SrNi2Si2", "space_group": "Fddd", "property": "plasma frequency and Fermi velocity", "method": {"name": "r²SCAN", "program": "The DFT code and BoltzTraP2 26.3.1", "known_error": "In our tests on 28 metals, its plasma frequencies missed the measured ones by 13% in the median and were mostly too high, most of all in the magnets Fe and FeSn, at 1.7 and 2.6 times the measured."}, "notes": ["BoltzTraP2 interpolated the bands from 216 irreducible k-points. The sums over the Fermi surface are at 300 K, without spin–orbit coupling. The plasma frequency is Drude's, unscreened. All electrons are taken to have one mean free path λ, which isn't calculated. Correlations that make electrons heavier are left out."], "values": {"plasma_frequency_eV": 3.58, "rms_fermi_velocity_1e5_m_per_s": 3.86, "resistivity_times_mean_free_path_1e-16_ohm_m2": 15.8, "lowest_plasma_frequency_eV": 3.44, "highest_plasma_frequency_eV": 3.81, "resistivity_times_mean_free_path_along_best_axis_1e-16_ohm_m2": 14.5, "resistivity_times_mean_free_path_along_worst_axis_1e-16_ohm_m2": 17.3}, "structure": {"origin_choice": 2, "cell": {"a": 5.819, "b": 10.117, "c": 11.754}, "sites": [["Sr", "8a", 0.125, 0.125, 0.125], ["Ni", "16g", 0.125, 0.125, 0.5103], ["Si", "16f", 0.125, 0.444, 0.125]], "relaxed_in": "r²SCAN", "starting_structure": "a calculated one from the Alexandria database"}, "ground_state": {"method": "r²SCAN", "program": "dft", "energy_above_hull_meV_per_atom": 34, "magnetic_order": "none"}, "notes_on_the_results": {"notes": ["The plasma frequency is 3.81 eV along c, 3.49 along a and 3.44 along b, with a root mean square of 3.58. On their own k-mesh, these sums have 0.57 states per eV and atom at the Fermi level.", "The resistivity times λ is 14.5 × 10⁻¹⁶ Ω m² along c, 15.8 along a and 17.3 along b, with a harmonic mean of 15.8.", "The remaining notes are on the crystal's structure and ground state.", "The crystal lies 34 meV per atom above another structure of this formula, one built by analogy with a form of BaNi₂Si₂, in space group Cmcm."]}, "run_times": {"this_property": ["r²SCAN single point with band energies, 3 runs (10 atoms, 256 k-points): from 11 s (bands at 216 k-points) to 27 s (bands at 320 k-points) on 16 vCPUs (Intel Xeon), summing to 55 s.", "BoltzTraP2, band interpolation and Boltzmann transport, 2 runs (10 atoms, 7 bands): 5 s (95 irreducible k-points) and 6 s (216 irreducible k-points) on 4 vCPUs (AMD EPYC).", "Together these used 15 vCPU-minutes."]}}